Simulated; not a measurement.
{"formula": "Ga4NbO8", "space_group": "C2/m", "property": "a calculation that gave no result", "of": {"calculation": "an absorption spectrum", "settings": {"gap": "HSE06", "wavelength": 589, "thickness": 500}}, "method": {"name": "an absorption spectrum, for the crystal as relaxed in r²SCAN", "program": "dft"}, "notes": ["The remaining notes are on the crystal's structure and ground state.", "r²SCAN can choose the wrong magnetic order, or give one to a crystal that really has none."], "caution": "The crystal's structure or ground state is in some doubt; see the notes after the results.", "structure": {"cell": {"a": 12.414, "b": 3.01, "c": 9.788, "beta": 125.25}, "sites": [["Ga", "4i", 0.2363, 0, 0.6282], ["Ga", "4i", 0.4603, 0, 0.2903], ["Nb", "2a", 0, 0, 0], ["O", "4i", 0.1057, 0, 0.6777], ["O", "4i", 0.1705, 0, 0.2242], ["O", "4i", 0.3551, 0, 0.5445], ["O", "4i", 0.4372, 0, 0.089]], "relaxed_in": "r²SCAN", "starting_structure": "a calculated one, made by putting other elements into a structure from the Materials Project or the Crystallography Open Database and relaxing it with the learned potential PET-OMat"}, "ground_state": {"method": "r²SCAN", "program": "dft", "energy_above_hull_meV_per_atom": 28, "magnetic_order": "antiferromagnetic"}, "notes_on_the_results": {"notes": ["It was stopped before it finished.", "The remaining notes are on the crystal's structure and ground state.", "In r²SCAN, a gap as narrow as this crystal's is often half the real one, or less."]}, "run_times": {"this_calculation": ["r²SCAN single point with independent-particle optics, unfinished (26 atoms, 320 k-points, 79 empty bands, spin-polarised): 5.0 h on 16 vCPUs (AMD EPYC)."]}}